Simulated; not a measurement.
{"formula": "LaY3N4", "space_group": "P2/c", "property": "elastic stiffness", "method": {"name": "r²SCAN, from the stresses under strains of about 1% with the atoms relaxed, at 0 K", "program": "dft", "known_error": "In our tests of r²SCAN on semiconductors and insulators without moments, the bulk modulus was typically 6% from the measured one (167 crystals), and the shear modulus 4%, mostly too high (57)."}, "notes": ["The constants are the independent ones, in Voigt's notation, with x along a and y in the plane of a and b.", "The first three moduli are a polycrystal's, as Hill's means of Reuss's and Voigt's bounds, and they give the sound speeds and the Debye temperature. The hydrostatic bulk modulus is a single crystal's, in the limit of zero pressure. The minimum conductivity is Cahill's estimate of what vibrations alone would carry in the same solid fully disordered, at high temperature, and isn't the crystal's.", "An elastically stable crystal can still have unstable vibrations."], "structure": {"cell": {"a": 6.129, "b": 7.083, "c": 6.119, "beta": 109.52}, "sites": [["La", "2e", 0, 0.1265, 0.25], ["Y", "2e", 0, 0.6212, 0.25], ["Y", "2f", 0.5, 0.3769, 0.25], ["Y", "2f", 0.5, 0.8692, 0.25], ["N", "4g", 0.2522, 0.3808, 0.5077], ["N", "4g", 0.2628, 0.1343, 0.9966]], "relaxed_in": "r²SCAN", "starting_structure": "a calculated one from the Alexandria database"}, "values": {"bulk_modulus_GPa": 157, "shear_modulus_GPa": 106, "young_modulus_GPa": 259, "poisson_ratio": 0.22, "elastically_stable": true, "elastic_constants_GPa": {"C11": 305, "C12": 88.3, "C13": 84.4, "C22": 298, "C23": 82.9, "C33": 299, "C44": 101, "C55": 106, "C66": 107, "C15": 2.5, "C25": -3.6, "C35": 0.5, "C46": -1.0}, "density_g_per_cm3": 6.12, "hydrostatic_bulk_modulus_GPa": 157, "bulk_modulus_bounds_GPa": [157, 157], "shear_modulus_bounds_GPa": [106, 106], "universal_anisotropy_index": 0.0, "bulk_over_shear_modulus": 1.48, "young_moduli_along_x_y_z_GPa": [265, 259, 263], "linear_compressibilities_along_x_y_z_per_TPa": [2.06, 2.14, 2.17], "longitudinal_sound_speed_km_per_s": 6.98, "transverse_sound_speed_km_per_s": 4.16, "mean_sound_speed_km_per_s": 4.6, "debye_temperature_K": 548, "minimum_lattice_thermal_conductivity_W_per_m_K": 1.4}, "ground_state": {"method": "r²SCAN", "program": "dft", "energy_above_hull_meV_per_atom": 44, "magnetic_order": "none"}, "notes_on_the_results": {"notes": ["The remaining notes are on the crystal's structure and ground state.", "At its size, the gap in r²SCAN is typically 20 to 40% too narrow, by our tests, and can be under half the real one."]}, "run_times": {"this_property": ["r²SCAN relaxation in a fixed cell for the elastic constants, 9 runs (16 atoms, 192 k-points): from 13 s (3 steps) to 36 s (5 steps) on 16 vCPUs (AMD EPYC), summing to 3.3 min."]}}